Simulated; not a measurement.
{"step": "Al(CH3)Cl* → AlCl* + CH3*", "face": "γ-TiAl(110)", "about": "Part of a network of reactions for the thermal atomic layer deposition of TiAl on itself. The slab was cut from the crystal at rev-vdW-DF2's lattice (a = 2.808, c = 4.064 Å), and is 8.4 Å thick, with its lowest 57% of atoms held and Al outermost. Its indices are those of the usual four-atom cell, whose a is √2 times that one. In rev-vdW-DF2 it had the lowest surface energy, by only 1 to 3%, of 8 endings of 5 low-index faces that aren't polar, each in its smallest cell, at chemical potentials midway between those of the film's equilibria with its two neighbouring solids. In rev-vdW-DF2's tests of this slab with Cl, CO and an adatom, a finer k-mesh than the energies' moved an energy of adsorption by up to 0.02 eV (1.3%), a wider cell (where the site was the same) by 0.02 eV (1.4%), and more held layers by 0.09 eV (6.0%), where the percentages are of those energies' mean size. The film is taken to be this form of the crystal, though it may grow in another, or be amorphous. The clean slab has no moment in rev-vdW-DF2, but r²SCAN+rVV10 has a magnetic state that is 5 meV an atom lower, which isn't used.", "method": "Plane-wave PAW DFT in our DFT code. rev-vdW-DF2 made the structures and vibrations, from starts that learned potentials proposed, and r²SCAN+rVV10, optB88-vdW and RPBE are single points on those structures. optB88-vdW is close kin to rev-vdW-DF2, so their agreement shows little, and RPBE has no dispersion, so it binds large fragments too weakly. A star marks what is adsorbed. Each fragment is alone in its cell on a clean face, where a film that grows is crowded and rough. Energies are electronic, with no zero-point energy unless they say so. The slab is Al48Ti36, with its lowest 48 atoms held, in a cell of 1.37 nm² by 25 Å, with a dipole correction. Its k-mesh is 2×2 shifted for structures and 3×3 for energies, which are extrapolated from a Gaussian smearing of 0.2 eV. Each energy had a search for lower electronic states. rev-vdW-DF2's also tested for a magnet, and the other methods have spin only where it found one. Wavenumbers are with the slab held still, so by the reduced mass the stretch of a bond to one of its atoms is too low, by up to about half where that atom is much the lighter. Reactants and products are each at their lowest found, and apart, from runs that aren't among those timed here. Atoms count as bonded within 1.22 times the sum of their covalent radii plus 0.1 Å, and hollows of different stacking aren't told apart.", "search": "The learned potential PET-MAD began 18 scans and 40 guesses with the bonds half made, and refined the lowest, which it also tried at 24 other places. Another learned potential climbed from 32 copies of the lowest tops. DFT tried 3 of the lowest paths, and a lower one may exist. Moves between sites and conformers are taken to be faster than the step. One calculator jumped between all these structures, which is the likely cause of any warning on its trajectory's energy.", "known_errors": ["Against 15 barriers of small molecules on Ru, Rh, Ir and NiAl, derived from measurements (three are those of functionals that match molecular beams, one of them RPBE), the mean absolute error was 0.41 eV (46% of the mean size) in rev-vdW-DF2, 0.50 (55%) in r²SCAN+rVV10, 0.35 (39%) in optB88-vdW and 0.16 (18%) in RPBE. On average rev-vdW-DF2 put the 7 from the gas 0.56 eV (77%) too low, the 5 splittings on the surface 0.29 eV (31%) too low and the 3 recombinations 0.28 eV (22%) too high. In rev-vdW-DF2, 29 differences between them of over 0.2 eV (0.87 on average) were 58% off, and 86% had the right sign. So rev-vdW-DF2 missed our pass mark (0.2 eV and 25%, with differences under 50% off and 85% right in sign). RPBE met it. Trends between faces are barely tested. No measured case had a halogen, a precursor or a large ligand, or was on Mo or a silicide.", "In all 26 whole reactions that were checked against tabulated enthalpies (of metal halides, carbonyls and RuO₄), all four methods put the way from the gaseous precursor to the film too far uphill, by a mean 1.6 to 1.9 eV a molecule (47% to 57% of the mean size). Their spread doesn't show this error, and how it's shared among the steps is unknown.", "A random 162 steps were searched again on PET-MAD alone, about three times as hard and from another seed. In rev-vdW-DF2 its top was over 0.1 eV lower (about 14% of a typical barrier) in 24, and that much higher in 11. Only 10 of the lower ones were converged saddles that lead to the products, and those were at most 0.5 eV lower.", "As a test of the program alone, VASP made r²SCAN+rVV10 single points on the same structures for 1099 steps of smaller fragments without spin. Its barriers differed from our DFT code's by a mean 0.004 eV (0.6% of their mean size), and by at most 0.03."], "outcome": "The top is a saddle that was converged on DFT's forces, with a negative curvature along its mode. DFT relaxations from its two sides gave the structures before and after it. Those could stop at 0.05 eV/Å, so either may be a shelf and no true minimum.", "top_above_the_reactants_eV": {"rev-vdW-DF2": 0.41, "r²SCAN+rVV10": 0.4, "optB88-vdW": 0.41, "RPBE": 0.42, "range": "0.02 eV, 5% of their mean size (0.01 eV without RPBE)"}, "reaction_energy_eV": {"rev-vdW-DF2": 0.39, "r²SCAN+rVV10": 0.43, "optB88-vdW": 0.37, "RPBE": 0.3, "range": "0.13 eV, 35% of their mean size (0.06 eV without RPBE)", "signs": "agree"}, "rates": {"about": "By transition-state theory, at kT/h over the highest in free energy of the top and the two sides, with no tunnelling, diffusion or count of equivalent paths. Where two fragments meet, a constant is per site, and is to be multiplied by both coverages. The adsorbate's atoms vibrate harmonically on a rigid slab, with imaginary modes and those under 50 cm⁻¹ raised to that, which understates the entropy of what is loosely bound.", "°C": [200, 300, 400], "forward": {"rev-vdW-DF2_zero_point_change_to_the_top_eV": -0.01, "rev-vdW-DF2_prefactor_over_the_top_at_300_°C_per_s": "1.3e+12", "log10_rate_constant_per_s": {"rev-vdW-DF2": [7.9, 8.6, 9.1], "r²SCAN+rVV10": [7.9, 8.7, 9.2], "optB88-vdW": [7.8, 8.6, 9.1], "RPBE": [7.7, 8.5, 9.0], "range": [0.2, 0.2, 0.2], "range_without_RPBE": [0.1, 0.1, 0.1]}}, "backward": {"rev-vdW-DF2_zero_point_change_to_the_top_eV": 0.0, "rev-vdW-DF2_prefactor_over_the_top_at_300_°C_per_s": "2.8e+11", "log10_rate_constant_per_s": {"rev-vdW-DF2": [11.2, 11.3, 11.3], "r²SCAN+rVV10": [11.7, 11.7, 11.6], "optB88-vdW": [11.0, 11.1, 11.1], "RPBE": [10.1, 10.4, 10.5], "range": [1.6, 1.3, 1.1], "range_without_RPBE": [0.7, 0.6, 0.5]}}}, "in_rev-vdW-DF2": {"apart": {"Al(CH3)Cl*": "Al to 4 Al and 1 Ti; Cl to 1 Al", "AlCl*": "Al to 4 Al and 1 Ti", "CH3*": "C to 1 Al"}, "along_the_path": {"before": {"eV_against_the_top_on_the_structures_mesh": -0.41, "parting_Al1–C2_Å": 1.98, "bonded": "Al to 4 Al and 1 Ti; Cl to 1 Al"}, "top": {"eV_against_the_top_on_the_structures_mesh": 0.0, "parting_Al1–C2_Å": 2.56, "bonded": "Al to 4 Al and 1 Ti; C to 1 Al"}, "after": {"eV_against_the_top_on_the_structures_mesh": -0.05, "parting_Al1–C2_Å": 3.28, "bonded": "Al to 4 Al and 1 Ti; C to 1 Al"}}, "at_the_top": {"bonds_to_the_slab_Å": {"Al1–Ti(s)": [2.56], "Al1–Al(s)": [2.64, 2.84, 2.87, 3.03], "C2–Al(s)": [2.08]}, "own_bonds_Å": {"C2–H3": 1.1, "C2–H4": 1.11, "C2–H5": 1.1, "Al1–Cl6": 2.14}, "bader_charge_e": -0.95, "bader_charges_e": {"Al1": 0.64, "C2": -0.81, "H3": 0.01, "H4": 0.02, "H5": 0.01, "Cl6": -0.81}, "work_function_eV": {"clean": 4.29, "with_it": 4.55}, "d_band_centre_of_the_bonded_atoms_when_clean_eV": 1.13, "largest_move_of_a_slab_atom_Å": 0.37, "wavenumbers_cm-1": "74i 37 86 109 140 169 180 209 403 504 538 640 1180 1385 1392 2897 2963 2998", "structure_Å": "Al1 0.00 0.00 1.24; C2 -1.98 -1.19 2.34; H3 -1.18 -1.76 2.85; H4 -2.89 -1.81 2.47; H5 -2.16 -0.26 2.91; Cl6 0.78 0.48 3.18; Ti(s) 0.10 0.23 -1.30; Al(s) 2.27 -1.17 -0.01; Al(s) -2.15 -1.19 0.27; Al(s) 2.23 1.62 -0.02; Al(s) -1.97 1.65 -0.04"}}, "run_times": ["a search for a fragment's poses with the learned potential PET-MAD (90 atoms): 490 s on 16 vCPUs (AMD EPYC).", "a search for a step's saddles with the learned potential PET-MAD (90 atoms): 983 s on 16 vCPUs (AMD EPYC).", "rev-vdW-DF2 search for a saddle and its ends in our DFT code, with the learned potential PET-MAD choosing the steps, 2 runs (90 atoms): 321 to 552 s each on 16 vCPUs (AMD EPYC).", "rev-vdW-DF2 relaxation of a slab in our DFT code (84 atoms): 24 s on 16 vCPUs (AMD EPYC).", "rev-vdW-DF2 single point on a slab in our DFT code, with a search for lower electronic states, 3 runs (84 to 90 atoms): 22 to 260 s each on 16 vCPUs (AMD EPYC).", "r²SCAN+rVV10 single point on a slab in our DFT code, with a search for lower electronic states, 2 runs (84 to 90 atoms): 85 to 402 s each on 16 vCPUs (AMD EPYC, Intel Xeon).", "optB88-vdW single point on a slab in our DFT code, with a search for lower electronic states, 2 runs (84 to 90 atoms): 35 to 41 s each on 16 vCPUs (AMD EPYC).", "RPBE single point on a slab in our DFT code, with a search for lower electronic states, 2 runs (84 to 90 atoms): 26 to 31 s each on 16 vCPUs (AMD EPYC).", "searches for saddles and their ends with a learned potential, and not DFT (90 atoms): 35 s on one shared H100.", "rev-vdW-DF2 force constants of an adsorbate by finite differences in our DFT code (90 atoms): 404 s on 16 vCPUs (AMD EPYC)."]}